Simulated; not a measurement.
{"formula": "Pd6Au2B", "space_group": "Fm-3m", "property": "orbital make-up of the electronic states", "method": {"name": "r²SCAN, with Löwdin's projections of the states", "program": "our DFT code", "known_error": "In our tests on 61 crystals, our DFT code and VASP agreed within 0.05 eV on a centre and 1 point on a share nine times in ten, but another choice of orbitals often changes a share by 10 to 60% of itself, and typically moves a centre by 0.1 eV, or by 0.3 for an early metal's d and 0.7 for a metal's p."}, "notes": ["Our DFT code projects the states on free atoms' orbitals, made orthogonal by Löwdin's method, and our own script averages over energy, so counts and shares are approximate.", "A shell's centre is the mean energy of the middle 80% of its filled states, over all its element's atoms, and its marks are the means around their 10% and 90% points. Its count includes its share of the bonds, so a formally empty shell has one too.", "Energies are from the Fermi level, and states are counted down to −12 eV, or −17 for B 2p. A shell may have gaps between its marks, so its centre is a mean and needn't be a level. Weight in a distant band can pull a mark far out, and the centre too.", "Densities of states are of both spins, and are converged to about 5%, except beside narrow peaks and in dips. Those at the Fermi level are averaged over about 0.1 eV, so beside a steep edge they take in its tail.", "The rest of the states lies in shells that aren't named, such as most elements' outer s, or in no orbital, as between the atoms. Most metals' empty p shells aren't projected on, so their neighbours' counts and shares take in part of that weight.", "These states are calculated without spin–orbit coupling, which would split Au 5d."], "values": {"filled_shells": {"Pd 4d": {"electrons_per_atom": 9.3, "centre_eV": -2.61, "lower_mark_eV": -5.2, "upper_mark_eV": -0.7}, "Au 5d": {"electrons_per_atom": 9.7, "centre_eV": -3.84, "lower_mark_eV": -5.2, "upper_mark_eV": -1.3}, "B 2p": {"electrons_per_atom": 2.2, "centre_eV": -5.22, "lower_mark_eV": -6.2, "upper_mark_eV": -2.5}}, "states_at_the_fermi_level_per_eV_per_atom": 0.26, "mean_states_per_eV_per_atom_in_ranges_from_the_fermi_level": {"−1.5 to 0 eV": 1.37, "−0.3 to 0 eV": 0.28, "0 to 0.3 eV": 0.3, "0 to 1.5 eV": 0.28}, "shares_at_the_fermi_level_percent": {"Pd 4d": 50, "Au 5d": 11, "B 2p": 4, "the rest": 35}, "states_at_the_fermi_level_per_eV_per_atom_of_its_element": {"Pd 4d": 0.2, "Au 5d": 0.12, "B 2p": 0.092}}, "structure": {"cell": {"a": 8.097}, "sites": [["Pd", "24e", 0.2545, 0, 0], ["Au", "8c", 0.25, 0.25, 0.25], ["B", "4a", 0, 0, 0]], "relaxed_in": "r²SCAN", "starting_structure": "a calculated one from the Alexandria database"}, "ground_state": {"method": "r²SCAN", "program": "our DFT code", "energy_above_hull_meV_per_atom": 6, "magnetic_order": "none"}, "notes_on_the_results": {"notes": ["Within 1.5 eV of the Fermi level the density of states, per eV and atom and averaged over about 0.1 eV, is highest (2.21) at −0.75 eV. Within 1.5 eV of the Fermi level it is lowest (0.24) at +1.05 eV.", "The remaining notes are on the crystal's structure and ground state.", "The crystal's relaxation began in space group I4/mmm with 9 atoms in the primitive cell, and ended within 0.03 Å of the higher symmetry of space group Fm-3m.", "The crystal lies 6 meV per atom above another structure of this formula, one from our own calculations in space group C2/m."]}, "run_times": {"this_property": ["Our DFT code, r²SCAN single point with density of states (9 atoms, 9×9×9 k-mesh, 16×16×16 k-mesh for the density of states): 22 s on 16 vCPUs (AMD EPYC)."]}}